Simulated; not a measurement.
{"step": "O–H → H on another O, sought towards the channel's middle, in a cell of charge +1", "site": "one of the stack's own O atoms", "place": "1.1 Å into the amorphous InGa₃Zn₂O₈ from interface 1, amorphous InGa₃Zn₂O₈ under amorphous Al₂O₃", "stack": "amorphous Al₂O₃ on amorphous InGa₃Zn₂O₈", "series": ["a proton's hop in amorphous InGa₃Zn₂O₈, towards the channel's middle, in a stack of amorphous Al₂O₃ on amorphous InGa₃Zn₂O₈, by its depth at interface 1, amorphous InGa₃Zn₂O₈ under amorphous Al₂O₃"], "model": "The clean cell has 270 atoms and is 11.0 × 11.0 Å in the plane. It repeats 14 Å of amorphous InGa₃Zn₂O₈ and 11 Å of amorphous Al₂O₃, with no vacuum. The periodic stack has 14 Å of amorphous InGa₃Zn₂O₈ and 11 Å of amorphous Al₂O₃, with two abrupt interfaces and no hydrogen. Both glasses were melted and quenched together, with walls to keep their cations from mixing, on the learned potential NEP89, and then annealed on the learned potential PET-MAD, while a restraint kept the layers from polarising along the normal. This one was chosen from 8 that r²SCAN relaxed, by their energies, gaps, built-in fields and odd coordinations. It was quenched as InGaZnO₄, and Ga then replaced half of the In, evenly in depth and on the sites with fewer neighbours. r²SCAN aged it by keeping whichever of 1022 local disturbances lowered it, and relaxed its atoms and its period at a fixed area. The glass rearranged on that replacement, with atoms moving by up to 2.2 Å, so a site may have other neighbours than in the InGaZnO₄ stack. It is one model of many possible local structures.", "method": "Plane-wave PAW DFT in our DFT code, with waves that fade out about a cutoff of 510 eV and end at 561, the one k-point (¼, ¼, ¼) and 0.01 eV of Gaussian smearing. A model of springs sketched routes for this step, with its possible partners and the sides from which they meet. A learned potential followed those, and proposed 4 routes. The meta-GGA r²SCAN took a single point at each one's top, and relaxed the ends of each, with all atoms free in a fixed lattice. It ran a climbing-image nudged elastic band of five inner images on 1 of them. The screened hybrid HSE06 then relaxed that route's ends and band again. The values in the double range-separated hybrid HISS are single points on HSE06's structures. A charge's periodic images are removed by this study's own solution of Komsa and Pasquarello's model for layered dielectrics. A band edge is the bulk's in the same functional, lined up by the potential in its layer. Every functional's start, top and end were solved with a search for lower electronic states. This is one step at one site of one model, and another mechanism can be lower. The energies have no vibrations, tunnelling or temperature.", "known_errors": "Against 10 measured activation energies of H₂'s reaction with dangling bonds and of the H's loss, with zero-point terms, HSE06 was 0.35 eV off on average (16% of their size). That missed our marks, but beat predicting no change between like cases. The others' mean misses were: HISS 0.36 eV (17%), r²SCAN 0.39 eV (18%). At the Si and Ge of a channel, its barriers counted from H₂ in the gas were on average 0.33 eV too low (21%), and its energies to free an H atom 0.48 eV too high (18%). Some of the measured barriers count from H₂ dissolved in the oxide, which could move that first error by 0.1 eV (6%) either way. Those are all in Si, SiGe, SiC or SiO₂, and no other material's, passivant's or step's energy was checked. In 162 cases drawn at random, a wider search from another seed found a top over 0.1 eV lower in r²SCAN for 11, by up to 1.05 eV (65% of its barrier). In 124 cases, VASP's r²SCAN barrier on the same structures differed by 0.01 eV on average (0.9%).", "notes": ["In r²SCAN the program warned that an end may lie above its minimum, which would make the barrier from it too low."], "conventions": "The reaction energy is the end's less the start's. Each is this route's own local minimum, with the reactants or the products side by side, and their lowest form can lie well under it. Atoms keep their numbers in the clean stack, but for added ones and the site's own H, which follow those, and z runs across the layers. Each near atom is given in one periodic image, so a bond may cross the cell's edge. An IAO charge is an atom's charge in our DFT code's intrinsic atomic orbitals. This thin cell's gap is wider than the bulk's, so it can hold a carrier on atoms that it would leave in a thick layer.", "bonds_in_HSE06": {"broken": ["O82–Al149", "O117–H271"], "formed": ["O82–Al176", "O102–H271"]}, "barrier_eV": {"HSE06": 0.05, "HISS": 0.12, "r²SCAN": 0.03}, "reverse_barrier_eV": {"HSE06": 0.05, "HISS": 0.06, "r²SCAN": 0.03}, "reaction_energy_eV": {"HSE06": 0.0, "HISS": 0.06, "r²SCAN": 0.0}, "agreement_of_the_functionals": {"spread_of_the_barrier": "0.09 eV, where HSE06's barrier is 0.05 eV", "all_give_the_reaction_energy_one_sign": false}, "paths": {"HSE06": {"distance_along_it_angstrom": [0.0, 0.21, 0.41, 0.61, 0.75, 0.93, 1.14], "uncorrected_energy_eV": [0.0, 0.01, 0.06, 0.02, 0.01, 0.01, 0.0], "lengths_angstrom": {"O82–Al149": [2.15, 2.15, 2.16, 2.16, 2.24, 2.4, 2.58], "O82–Al176": [2.54, 2.53, 2.53, 2.52, 2.46, 2.32, 2.16], "O102–H271": [1.51, 1.43, 1.2, 1.06, 1.03, 1.03, 1.03], "O117–H271": [1.02, 1.05, 1.2, 1.41, 1.47, 1.48, 1.49]}}, "r²SCAN": {"distance_along_it_angstrom": [0.0, 0.15, 0.32, 0.53, 0.64, 0.88, 1.07], "uncorrected_energy_eV": [0.0, 0.01, 0.03, 0.0, -0.01, 0.0, 0.0], "lengths_angstrom": {"O82–Al149": [2.12, 2.12, 2.12, 2.14, 2.18, 2.39, 2.56], "O82–Al176": [2.56, 2.56, 2.55, 2.55, 2.52, 2.34, 2.19], "O102–H271": [1.49, 1.4, 1.22, 1.06, 1.05, 1.04, 1.04], "O117–H271": [1.04, 1.07, 1.2, 1.4, 1.45, 1.47, 1.49]}}}, "hydrogen's_vibrations_in_r²SCAN": {"moving_atoms_with_all_others_held": ["H271"], "harmonic_modes_per_cm": {"start": [1163, 1272, 2297], "top": [325, 1264, 1549], "end": [1006, 1435, 2341]}, "note": "The top's unstable mode needs atoms that are held here, so it isn't among these, and the top's zero-point term keeps a mode too many.", "zero_point_energy_to_add_eV": {"barrier": {"H": -0.099, "D": -0.07}, "reverse_barrier": {"H": -0.102, "D": -0.072}, "reaction_energy": {"H": 0.003, "D": 0.002}}}, "electrons_in_HSE06": {"gap of amorphous InGa₃Zn₂O₈, eV": 2.86, "start": {"iao_charges": {"H271": 0.37, "O102": -0.82, "O117": -0.71}}, "top": {"iao_charges": {"H271": 0.36, "O102": -0.78, "O117": -0.74}}, "end": {"iao_charges": {"H271": 0.37, "O102": -0.74, "O117": -0.78}}}, "ends_in_HSE06": {"start": [{"atom": "H271", "bonds_angstrom": {"O117": 1.02}}, {"atom": "O102", "bonds_angstrom": {"Ga7": 1.824, "Ga39": 1.836}, "bond_angles_degrees": [158.3]}, {"atom": "O117", "bonds_angstrom": {"H271": 1.02, "Ga8": 1.872, "Ga25": 2.202, "In31": 2.297}, "bond_angles_degrees": [100.4, 103.2, 110.9, 111.6, 113.0, 116.5]}], "end": [{"atom": "H271", "bonds_angstrom": {"O102": 1.027}}, {"atom": "O102", "bonds_angstrom": {"H271": 1.027, "Ga7": 1.89, "Ga39": 1.942}, "bond_angles_degrees": [92.8, 99.0, 158.7]}, {"atom": "O117", "bonds_angstrom": {"Ga8": 1.857, "Ga25": 2.004, "In31": 2.233}, "bond_angles_degrees": [105.8, 112.7, 117.1]}]}, "near_atoms_in_HSE06_angstrom": {"start": {"H271": [0.07, 0.13, 0.11], "O117": [0.2, 0.97, 0.67], "O102": [-0.13, -1.09, -0.76], "Ga7": [-0.34, -2.04, 0.78], "Ga39": [-0.6, -0.21, -2.3], "Ga8": [2.0, 1.47, 0.74], "O225": [-0.51, -1.03, 2.37], "O70": [-2.02, 0.94, -1.55], "In31": [-1.12, 2.52, -0.4], "O218": [1.07, 0.8, -2.44], "Ga25": [-0.85, 0.83, 2.6], "O83": [2.82, -0.02, 1.47], "Zn53": [2.68, -0.06, -1.69], "O106": [-2.12, 1.88, 1.5], "O119": [1.43, -2.78, 0.99], "O130": [0.69, 3.47, 0.01], "O84": [-1.71, -3.23, 0.92], "O204": [2.11, 2.72, 1.98], "O72": [-0.16, -2.16, -3.5], "O229": [0.29, 1.83, 3.78], "Al149": [0.87, 3.98, 1.78], "O82": [1.59, 4.21, 3.79], "Al176": [2.03, 4.26, 6.29]}, "top, those over 0.1 Å from the start": {"H271": [0.0, 0.0, 0.0], "O102": [-0.15, -0.99, -0.67]}, "end, those over 0.1 Å from the start": {"H271": [-0.02, -0.14, -0.13], "O117": [0.13, 1.02, 0.78], "O102": [-0.14, -1.01, -0.67], "Ga7": [-0.32, -2.07, 0.89], "O106": [-2.18, 1.98, 1.51], "O130": [0.69, 3.46, -0.1], "O72": [-0.19, -2.09, -3.4], "Al149": [0.8, 3.96, 1.62], "O82": [1.65, 4.2, 4.05], "Al176": [2.02, 4.27, 6.18]}}, "other_routes_in_r²SCAN": ["Its end relaxed to the start's bonds, or most of the way."], "run_times": ["r²SCAN relaxation in our DFT code (270 atoms): 85 s on 16 vCPUs (AMD EPYC).", "r²SCAN single point with a search for lower states in our DFT code, 4 runs (270 to 271 atoms): 137 to 221 s each on 16 vCPUs (AMD EPYC).", "sketches of the reaction's routes from a model of springs: 5 s on 2 vCPUs (AMD EPYC).", "searches for saddles and their ends with a learned potential, and not DFT (271 atoms): 37 s on one shared H100.", "r²SCAN single point in our DFT code, 4 runs (271 atoms): 50 to 64 s each on 16 vCPUs (AMD EPYC, Intel Xeon).", "r²SCAN relaxation of a reaction's end in our DFT code, 8 runs (271 atoms): 113 to 259 s each on 16 vCPUs (AMD EPYC).", "r²SCAN elastic band in our DFT code (271 atoms): 821 s on 16 vCPUs (AMD EPYC).", "HSE06 relaxation in our DFT code (270 atoms): 25 s on one H200.", "HSE06 single point with a search for lower states in our DFT code (270 atoms): 588 s on 32 vCPUs (AMD EPYC).", "HSE06 relaxation of a reaction's end in our DFT code (271 atoms): 22 s on one H200.", "HSE06 relaxation of a reaction's end in our DFT code (271 atoms): 17 s on one H100.", "HSE06 elastic band in our DFT code (271 atoms): 76 s on one H200.", "HSE06 single point with a search for lower states in our DFT code (271 atoms): 37 s on one H100.", "HSE06 single point with a search for lower states in our DFT code, 2 runs (271 atoms): 34 to 39 s each on one H200.", "HISS single point with a search for lower states in our DFT code, 2 runs (271 atoms): 51 to 62 s each on one H200.", "HISS single point with a search for lower states in our DFT code (270 atoms): 559 s on 32 vCPUs (AMD EPYC).", "HISS single point with a search for lower states in our DFT code (271 atoms): 66 s on one H100.", "r²SCAN displacements of hydrogen in our DFT code, 3 runs (271 atoms): 219 to 255 s each on 16 vCPUs (AMD EPYC)."]}